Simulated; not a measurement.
{"formula": "YScGeO5", "space_group": "C2/c", "property": "elastic stiffness", "method": {"name": "r²SCAN, from the stresses under small strains with the atoms relaxed, at 0 K", "program": "dft", "known_error": "In our tests of r²SCAN on semiconductors and insulators without moments, the bulk modulus was typically 6% from the measured one (167 crystals), and the shear modulus 4%, mostly too high (57)."}, "notes": ["The remaining notes are on the crystal's structure and ground state.", "The gap in r²SCAN is typically 20 to 30% too narrow, by our tests."], "caution": "Some of these results are doubtful; see the notes after them.", "values": {"bulk_modulus_GPa": null, "shear_modulus_GPa": null, "young_modulus_GPa": null, "poisson_ratio": null, "elastically_stable": null, "elastic_constants_GPa": null, "density_g_per_cm3": 4.7}, "structure": {"cell": {"a": 6.731, "b": 9.06, "c": 7.179, "beta": 112.46}, "sites": [["Y", "4e", 0, 0.3275, 0.25], ["Sc", "4a", 0, 0, 0], ["Ge", "4e", 0, 0.6734, 0.25], ["O", "4e", 0, 0.0949, 0.25], ["O", "8f", 0.1213, 0.2156, 0.6225], ["O", "8f", 0.1705, 0.4493, 0.9287]], "relaxed_in": "r²SCAN", "starting_structure": "a calculated one from the Alexandria database"}, "ground_state": {"method": "r²SCAN", "program": "dft", "energy_above_hull_meV_per_atom": 69, "magnetic_order": "none"}, "notes_on_the_results": {"notes": ["A strain of about 1% moves atoms by up to 0.35 Å, and that cell ends about 9 meV per atom below the relaxed crystal. So the crystal is unstable, or only a small barrier keeps it from a lower structure, and there are no reliable elastic constants. Atoms of the site Y move furthest, one of them roughly along c, under the strain ε₅ = −1.5%, ε₆ = +1.5% (x along a and y in the plane of a and b).", "A linear fit to the stresses all the same gives, in GPa, C₁₁ = 201, C₁₂ = 90.0, C₁₃ = 61.9, C₂₂ = 276, C₂₃ = 91.1, C₃₃ = 183, C₄₄ = −99.5, C₅₅ = 71.2, C₆₆ = −164, C₁₅ = 31.3, C₂₅ = 2.2, C₃₅ = −3.3, C₄₆ = 208 (atoms relaxed under strains of about 1%, x along a and y in the plane of a and b). By those the crystal would be mechanically unstable, but such a fit can't show that it is. These numbers may be far off, and don't count as results.", "That fit includes the lower structure's stress, so its numbers aren't this crystal's."]}, "run_times": {"this_property": ["r²SCAN relaxation in a fixed cell for the elastic constants, 8 runs (16 atoms, 100 k-points): from 13 s (5 steps) to 29 s (7 steps) on 16 vCPUs (AMD EPYC), summing to 2.8 min."]}}